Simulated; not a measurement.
{"material": "amorphous Sc₀.₇Zr₀.₃O₁.₂N₀.₃ on GaN", "family": "amorphous insulators on GaN and silicon carbide", "design": {"channel": "GaN", "host": "Sc", "guest": "Zr", "share": 0.3, "nitrogen": 0.2}, "what": "one periodic stack of partly crystallised Sc₀.₇Zr₀.₃O₁.₂N₀.₃ and GaN(0001), with two interfaces", "formula": "Ga120Sc31Zr13H18N135O59", "method": "Quenched from the melt with the learned potential PET-MAD, and partly relaxed in r²SCAN with the channel's inner planes held. The barriers use this stack's line-up, HSE06 edges for the channel, and dielectric-dependent PBE0 edges for the vibrating glass. The channel is two mirrored halves, whose backs are capped with hydrogen and face each other across a gap.", "check_against_measurements": {"summary": "Barriers for holes were compared with 18 photoemission values from three groups, mostly of simple oxides on GaN. A change of insulator within one group's values was 0.63 eV off, against 1.03 eV for predicting no change, but among the metal oxides alone it was hardly better than predicting no change. Barriers for electrons failed the same check (1.6 eV off, no better than no change), and oxynitrides, the interface's own dipole and the other properties are unchecked.", "properties": {"barrier for holes": {"bar": "missed, with an error in a change of 0.63 eV, where 0.5 was allowed and predicting no change gives 1.03", "least_change_taken_as_resolved": "0.65 eV"}}, "failed": {"barrier for electrons": "an error in a change of 1.63 eV, against a bar of 0.50 and 1.60 for predicting no change"}}, "known_limit": "Against 12 measured cases on GaN and SiC, ten of this method's conduction edges were within about 0.8 eV, as often high as low. MgO's was about 3 eV too low, and that of an oxide of Al and Ti 1.5 eV too high. So a change in the barrier for electrons between insulators was no better than predicting none.", "caveats": ["By our own rule, a cell is partly crystallised if its cations' strongest Bragg peak is over half a perfect crystal's. Glassy ones have 0.15 to 0.4 of it, and some lie between.", "The hybrid's gaps of these glasses can miss those of real films by about 2 eV either way. Silica's is 9.9 eV against a measured 8.9 (Afanas'ev and Stesmans, 2000), and MgO's barriers on GaN are 2.3 eV for holes and 0.1 for electrons, against a measured 1.2 and 2.8 (Supardan and colleagues, 2019)."], "quench_ps": 13.8, "partly_crystallised": true, "strongest_bragg_peak_of_the_cations": 0.654, "barriers_ev": {"electrons": 0.901, "holes": 0.31}, "r2scan_gap_at_one_k_point_ev": 2.265, "largest_force_left_ev_angstrom": 0.16, "structure_from_learned_potential": {"lattice_angstrom": [[9.567, 5.524, 0.0], [-9.567, 5.524, 0.0], [0.0, 0.0, 44.573]], "sites_fractional": [["Ga", 0.996, 0.5007, 0.6293], ["Ga", 0.1621, 0.8329, 0.6289], ["Ga", 0.9949, 0.9993, 0.6289], ["Ga", 0.1624, 0.3331, 0.6279], ["Ga", 0.3292, 0.6679, 0.6298], ["Ga", 0.3266, 0.1642, 0.6288], ["Ga", 0.495, 0.5002, 0.6289], ["Ga", 0.6607, 0.8325, 0.6305], ["Ga", 0.4964, 0.0008, 0.6306], ["Ga", 0.6618, 0.3311, 0.629], ["Ga", 0.8275, 0.6663, 0.6296], ["Ga", 0.8287, 0.1669, 0.6299], ["N", 0.1621, 0.6672, 0.6147], ["N", 0.3287, 0.9995, 0.615], ["N", 0.1614, 0.1651, 0.6147], ["N", 0.3298, 0.5001, 0.6147], ["N", 0.4969, 0.8345, 0.6151], ["N", 0.4947, 0.3325, 0.6156], ["N", 0.6621, 0.6662, 0.6154], ["N", 0.8281, 0.9987, 0.6159], ["N", 0.6622, 0.1664, 0.6147], ["N", 0.8277, 0.5001, 0.6154], ["N", 0.9945, 0.8319, 0.6154], ["N", 0.9961, 0.3339, 0.6153], ["Ga", 0.1665, 0.6668, 0.5711], ["Ga", 0.3333, 0.9998, 0.5713], ["Ga", 0.1661, 0.1663, 0.5709], ["Ga", 0.3332, 0.5004, 0.571], ["Ga", 0.4997, 0.8336, 0.5716], ["Ga", 0.4996, 0.3332, 0.5713], ["Ga", 0.6663, 0.667, 0.5714], ["Ga", 0.8323, 0.9997, 0.5716], ["Ga", 0.6658, 0.1662, 0.5713], ["Ga", 0.8327, 0.5, 0.5713], ["Ga", 0.9995, 0.833, 0.5712], ["Ga", 0.9992, 0.3335, 0.5712], ["N", 0.0, 0.5, 0.5569], ["N", 0.1667, 0.8333, 0.5569], ["N", 0.0, 0.0, 0.5569], ["N", 0.1667, 0.3333, 0.5569], ["N", 0.3333, 0.6667, 0.5569], ["N", 0.3333, 0.1667, 0.5569], ["N", 0.5, 0.5, 0.5569], ["N", 0.6667, 0.8333, 0.5569], ["N", 0.5, 0.0, 0.5569], ["N", 0.6667, 0.3333, 0.5569], ["N", 0.8333, 0.6667, 0.5569], ["N", 0.8333, 0.1667, 0.5569], ["Ga", 0.0, 0.5, 0.5129], ["Ga", 0.1667, 0.8333, 0.5129], ["Ga", 0.0, 0.0, 0.5129], ["Ga", 0.1667, 0.3333, 0.5129], ["Ga", 0.3333, 0.6667, 0.5129], ["Ga", 0.3333, 0.1667, 0.5129], ["Ga", 0.5, 0.5, 0.5129], ["Ga", 0.6667, 0.8333, 0.5129], ["Ga", 0.5, 0.0, 0.5129], ["Ga", 0.6667, 0.3333, 0.5129], ["Ga", 0.8333, 0.6667, 0.5129], ["Ga", 0.8333, 0.1667, 0.5129], ["N", 0.1667, 0.6667, 0.4986], ["N", 0.3333, 1.0, 0.4986], ["N", 0.1667, 0.1667, 0.4986], ["N", 0.3333, 0.5, 0.4986], ["N", 0.5, 0.8333, 0.4986], ["N", 0.5, 0.3333, 0.4986], ["N", 0.6667, 0.6667, 0.4986], ["N", 0.8333, 1.0, 0.4986], ["N", 0.6667, 0.1667, 0.4986], ["N", 0.8333, 0.5, 0.4986], ["N", 0.0, 0.8333, 0.4986], ["N", 1.0, 0.3333, 0.4986], ["Ga", 0.1667, 0.6667, 0.4547], ["Ga", 0.3333, 1.0, 0.4547], ["Ga", 0.1667, 0.1667, 0.4547], ["Ga", 0.3333, 0.5, 0.4547], ["Ga", 0.5, 0.8333, 0.4547], ["Ga", 0.5, 0.3333, 0.4547], ["Ga", 0.6667, 0.6667, 0.4547], ["Ga", 0.8333, 1.0, 0.4547], ["Ga", 0.6667, 0.1667, 0.4547], ["Ga", 0.8333, 0.5, 0.4547], ["Ga", 0.0, 0.8333, 0.4547], ["Ga", 1.0, 0.3333, 0.4547], ["N", 0.0, 0.5, 0.4403], ["N", 0.1667, 0.8333, 0.4403], ["N", 0.0, 0.0, 0.4403], ["N", 0.1667, 0.3333, 0.4403], ["N", 0.3333, 0.6667, 0.4403], ["N", 0.3333, 0.1667, 0.4403], ["N", 0.5, 0.5, 0.4403], ["N", 0.6667, 0.8333, 0.4403], ["N", 0.5, 0.0, 0.4403], ["N", 0.6667, 0.3333, 0.4403], ["N", 0.8333, 0.6667, 0.4403], ["N", 0.8333, 0.1667, 0.4403], ["Ga", 0.0, 0.5, 0.3964], ["Ga", 0.1667, 0.8333, 0.3964], ["Ga", 0.0, 0.0, 0.3964], ["Ga", 0.1667, 0.3333, 0.3964], ["Ga", 0.3333, 0.6667, 0.3964], ["Ga", 0.3333, 0.1667, 0.3964], ["Ga", 0.5, 0.5, 0.3964], ["Ga", 0.6667, 0.8333, 0.3964], ["Ga", 0.5, 0.0, 0.3964], ["Ga", 0.6667, 0.3333, 0.3964], ["Ga", 0.8333, 0.6667, 0.3964], ["Ga", 0.8333, 0.1667, 0.3964], ["N", 0.1667, 0.6667, 0.382], ["N", 0.3333, 1.0, 0.382], ["N", 0.1667, 0.1667, 0.382], ["N", 0.3333, 0.5, 0.382], ["N", 0.5, 0.8333, 0.382], ["N", 0.5, 0.3333, 0.382], ["N", 0.6667, 0.6667, 0.382], ["N", 0.8333, 1.0, 0.382], ["N", 0.6667, 0.1667, 0.382], ["N", 0.8333, 0.5, 0.382], ["N", 0.0, 0.8333, 0.382], ["N", 1.0, 0.3333, 0.382], ["H", 0.3333, 1.0, 0.3592], ["H", 0.1667, 0.1667, 0.3592], ["H", 0.3333, 0.5, 0.3592], ["H", 0.5, 0.8333, 0.3592], ["H", 0.6667, 0.6667, 0.3592], ["H", 0.6667, 0.1667, 0.3592], ["H", 0.8333, 0.5, 0.3592], ["H", 0.0, 0.8333, 0.3592], ["H", 1.0, 0.3333, 0.3592], ["Ga", 0.0053, 0.4984, 0.9988], ["Ga", 0.1709, 0.8328, 0.0007], ["Ga", 0.0048, 0.0013, 0.0005], ["Ga", 0.1705, 0.3349, 0.0001], ["Ga", 0.3399, 0.6677, 0.0008], ["Ga", 0.337, 0.167, 0.0008], ["Ga", 0.5059, 0.5013, 0.9996], ["Ga", 0.6738, 0.8364, 0.0004], ["Ga", 0.5044, 0.0013, 0.0005], ["Ga", 0.674, 0.3346, 0.9986], ["Ga", 0.8367, 0.6661, 0.9981], ["Ga", 0.8395, 0.1684, 0.0004], ["N", 0.1716, 0.667, 0.014], ["N", 0.3358, 0.0, 0.0145], ["N", 0.1706, 0.1671, 0.0145], ["N", 0.3409, 0.5028, 0.0147], ["N", 0.506, 0.8354, 0.0142], ["N", 0.5057, 0.334, 0.0133], ["N", 0.6721, 0.6672, 0.0137], ["N", 0.8389, 0.0016, 0.0145], ["N", 0.6702, 0.1678, 0.0141], ["N", 0.838, 0.5012, 0.0132], ["N", 0.0025, 0.8316, 0.0136], ["N", 0.0051, 0.335, 0.0151], ["Ga", 0.1671, 0.6663, 0.0581], ["Ga", 0.3336, 0.0, 0.0585], ["Ga", 0.1671, 0.1669, 0.0583], ["Ga", 0.3344, 0.5002, 0.0583], ["Ga", 0.5009, 0.8336, 0.0583], ["Ga", 0.5013, 0.3339, 0.0579], ["Ga", 0.6676, 0.6665, 0.0579], ["Ga", 0.8342, 0.0005, 0.0583], ["Ga", 0.6673, 0.1673, 0.0581], ["Ga", 0.8341, 0.5002, 0.0576], ["Ga", 0.9999, 0.8325, 0.058], ["Ga", 0.0008, 0.3338, 0.0583], ["N", 0.0, 0.5, 0.0726], ["N", 0.1667, 0.8333, 0.0726], ["N", 0.0, 0.0, 0.0726], ["N", 0.1667, 0.3333, 0.0726], ["N", 0.3333, 0.6667, 0.0726], ["N", 0.3333, 0.1667, 0.0726], ["N", 0.5, 0.5, 0.0726], ["N", 0.6667, 0.8333, 0.0726], ["N", 0.5, 0.0, 0.0726], ["N", 0.6667, 0.3333, 0.0726], ["N", 0.8333, 0.6667, 0.0726], ["N", 0.8333, 0.1667, 0.0726], ["Ga", 0.0, 0.5, 0.1165], ["Ga", 0.1667, 0.8333, 0.1165], ["Ga", 0.0, 0.0, 0.1165], ["Ga", 0.1667, 0.3333, 0.1165], ["Ga", 0.3333, 0.6667, 0.1165], ["Ga", 0.3333, 0.1667, 0.1165], ["Ga", 0.5, 0.5, 0.1165], ["Ga", 0.6667, 0.8333, 0.1165], ["Ga", 0.5, 0.0, 0.1165], ["Ga", 0.6667, 0.3333, 0.1165], ["Ga", 0.8333, 0.6667, 0.1165], ["Ga", 0.8333, 0.1667, 0.1165], ["N", 0.1667, 0.6667, 0.1309], ["N", 0.3333, 1.0, 0.1309], ["N", 0.1667, 0.1667, 0.1309], ["N", 0.3333, 0.5, 0.1309], ["N", 0.5, 0.8333, 0.1309], ["N", 0.5, 0.3333, 0.1309], ["N", 0.6667, 0.6667, 0.1309], ["N", 0.8333, 1.0, 0.1309], ["N", 0.6667, 0.1667, 0.1309], ["N", 0.8333, 0.5, 0.1309], ["N", 0.0, 0.8333, 0.1309], ["N", 1.0, 0.3333, 0.1309], ["Ga", 0.1667, 0.6667, 0.1748], ["Ga", 0.3333, 1.0, 0.1748], ["Ga", 0.1667, 0.1667, 0.1748], ["Ga", 0.3333, 0.5, 0.1748], ["Ga", 0.5, 0.8333, 0.1748], ["Ga", 0.5, 0.3333, 0.1748], ["Ga", 0.6667, 0.6667, 0.1748], ["Ga", 0.8333, 1.0, 0.1748], ["Ga", 0.6667, 0.1667, 0.1748], ["Ga", 0.8333, 0.5, 0.1748], ["Ga", 0.0, 0.8333, 0.1748], ["Ga", 1.0, 0.3333, 0.1748], ["N", 0.0, 0.5, 0.1892], ["N", 0.1667, 0.8333, 0.1892], ["N", 0.0, 0.0, 0.1892], ["N", 0.1667, 0.3333, 0.1892], ["N", 0.3333, 0.6667, 0.1892], ["N", 0.3333, 0.1667, 0.1892], ["N", 0.5, 0.5, 0.1892], ["N", 0.6667, 0.8333, 0.1892], ["N", 0.5, 0.0, 0.1892], ["N", 0.6667, 0.3333, 0.1892], ["N", 0.8333, 0.6667, 0.1892], ["N", 0.8333, 0.1667, 0.1892], ["Ga", 0.0, 0.5, 0.2331], ["Ga", 0.1667, 0.8333, 0.2331], ["Ga", 0.0, 0.0, 0.2331], ["Ga", 0.1667, 0.3333, 0.2331], ["Ga", 0.3333, 0.6667, 0.2331], ["Ga", 0.3333, 0.1667, 0.2331], ["Ga", 0.5, 0.5, 0.2331], ["Ga", 0.6667, 0.8333, 0.2331], ["Ga", 0.5, 0.0, 0.2331], ["Ga", 0.6667, 0.3333, 0.2331], ["Ga", 0.8333, 0.6667, 0.2331], ["Ga", 0.8333, 0.1667, 0.2331], ["N", 0.1667, 0.6667, 0.2474], ["N", 0.3333, 1.0, 0.2474], ["N", 0.1667, 0.1667, 0.2474], ["N", 0.3333, 0.5, 0.2474], ["N", 0.5, 0.8333, 0.2474], ["N", 0.5, 0.3333, 0.2474], ["N", 0.6667, 0.6667, 0.2474], ["N", 0.8333, 1.0, 0.2474], ["N", 0.6667, 0.1667, 0.2474], ["N", 0.8333, 0.5, 0.2474], ["N", 0.0, 0.8333, 0.2474], ["N", 1.0, 0.3333, 0.2474], ["H", 0.3333, 1.0, 0.2703], ["H", 0.1667, 0.1667, 0.2703], ["H", 0.3333, 0.5, 0.2703], ["H", 0.5, 0.8333, 0.2703], ["H", 0.6667, 0.6667, 0.2703], ["H", 0.6667, 0.1667, 0.2703], ["H", 0.8333, 0.5, 0.2703], ["H", 0.0, 0.8333, 0.2703], ["H", 1.0, 0.3333, 0.2703], ["O", 0.8147, 0.8181, 0.7272], ["Zr", 0.6606, 0.3824, 0.7572], ["O", 0.1675, 0.5049, 0.7233], ["O", 0.9872, 0.5176, 0.6704], ["O", 0.8405, 0.6677, 0.955], ["N", 0.5293, 0.0128, 0.8498], ["O", 0.6567, 0.3331, 0.6716], ["Sc", 0.525, 0.166, 0.9337], ["N", 0.8013, 0.3451, 0.7276], ["Sc", 0.8047, 0.7566, 0.772], ["N", 0.1653, 0.1591, 0.7944], ["N", 0.0297, 0.3493, 0.9013], ["Sc", 0.9504, 0.0861, 0.8093], ["O", 0.6605, 0.5658, 0.777], ["N", 0.014, 0.5033, 0.9562], ["N", 0.6329, 0.9971, 0.7265], ["O", 0.7821, 0.081, 0.8347], ["Sc", 0.5314, 0.6878, 0.9335], ["O", 0.4827, 0.1688, 0.7249], ["Sc", 0.4623, 0.1218, 0.8155], ["Zr", 0.078, 0.5139, 0.8718], ["O", 0.5072, 0.3208, 0.9088], ["Zr", 0.4649, 0.6384, 0.8672], ["Sc", 0.1871, 0.503, 0.935], ["O", 0.992, 0.7921, 0.7869], ["Sc", 0.3263, 0.6417, 0.752], ["Zr", 0.0118, 0.6595, 0.9304], ["O", 0.1516, 0.0023, 0.7225], ["Zr", 0.2458, 0.3506, 0.8199], ["O", 0.6806, 0.1632, 0.9073], ["N", 0.7826, 0.4213, 0.7938], ["Sc", 0.9799, 0.3501, 0.742], ["O", 0.4883, 0.0001, 0.9591], ["O", 0.0136, 0.9876, 0.9587], ["O", 0.4709, 0.651, 0.7217], ["O", 0.0423, 0.2607, 0.836], ["O", 0.3121, 0.3044, 0.721], ["O", 0.439, 0.8057, 0.7829], ["O", 0.1546, 0.8361, 0.6717], ["O", 0.687, 0.8311, 0.9589], ["Zr", 0.6651, 0.0002, 0.8834], ["Sc", 0.4897, 0.833, 0.6946], ["Sc", 0.3247, 0.996, 0.6952], ["O", 0.8583, 0.9991, 0.8943], ["Zr", 0.3427, 0.3434, 0.9338], ["O", 0.8475, 0.1827, 0.9599], ["Zr", 0.8168, 0.2702, 0.8136], ["N", 0.6802, 0.6823, 0.9029], ["Sc", 0.8297, 0.5001, 0.696], ["O", 0.2381, 0.5157, 0.8496], ["O", 0.5244, 0.5057, 0.9564], ["O", 0.1693, 0.3227, 0.6698], ["O", 0.2882, 0.0192, 0.8455], ["O", 0.8198, 0.6721, 0.6728], ["Sc", 0.2562, 0.65, 0.8124], ["Sc", 0.648, 0.6646, 0.6988], ["O", 0.4109, 0.7595, 0.8412], ["O", 0.3189, 0.1612, 0.6714], ["Sc", 0.3787, 0.1953, 0.8738], ["Sc", 0.8214, 0.7984, 0.8642], ["O", 0.9758, 0.9583, 0.8383], ["Sc", 0.6831, 0.5088, 0.9251], ["O", 0.1392, 0.7082, 0.8397], ["Zr", 0.6741, 0.163, 0.6974], ["O", 0.9253, 0.4392, 0.8409], ["N", 0.4985, 0.825, 0.9016], ["O", 0.0085, 0.843, 0.9082], ["O", 0.1262, 0.6385, 0.7784], ["Sc", 0.1453, 0.8036, 0.7558], ["O", 0.6816, 0.3348, 0.9558], ["Zr", 0.5896, 0.9176, 0.8178], ["O", 0.8558, 0.5014, 0.907], ["Zr", 0.1306, 0.1654, 0.6983], ["O", 0.8032, 0.6399, 0.8364], ["N", 0.492, 0.0053, 0.6729], ["O", 0.5316, 0.2871, 0.843], ["Zr", 0.1679, 0.9976, 0.9322], ["N", 0.298, 0.9889, 0.7802], ["O", 0.9847, 0.1744, 0.7252], ["Sc", 0.9849, 0.8339, 0.6967], ["O", 0.482, 0.2837, 0.7829], ["O", 0.6509, 0.4888, 0.7185], ["O", 0.1991, 0.165, 0.9081], ["O", 0.1768, 0.8353, 0.9572], ["O", 0.3666, 0.5162, 0.9076], ["Sc", 0.9486, 0.6078, 0.8138], ["O", 0.2568, 0.2637, 0.8586], ["Sc", 0.1566, 0.6619, 0.6944], ["Sc", 0.2983, 0.1615, 0.7599], ["O", 0.0047, 0.9997, 0.6711], ["O", 0.2756, 0.5037, 0.7876], ["O", 0.6553, 0.8127, 0.8493], ["O", 0.9207, 0.2407, 0.7811], ["O", 0.3459, 0.0057, 0.9064], ["Sc", 0.4702, 0.9775, 0.7559], ["N", 0.2075, 0.3568, 0.9592], ["O", 0.4701, 0.5108, 0.8351], ["O", 0.7854, 0.9265, 0.7823], ["O", 0.3433, 0.1658, 0.9578], ["N", 0.3145, 0.8241, 0.726], ["Sc", 0.315, 0.4976, 0.693], ["O", 0.6124, 0.1005, 0.7917], ["O", 0.9968, 0.682, 0.7207], ["N", 0.3172, 0.6601, 0.6716], ["O", 0.3546, 0.6788, 0.958], ["O", 0.6424, 0.8085, 0.6721], ["N", 0.1794, 0.6755, 0.904], ["Sc", 0.1404, 0.969, 0.8136], ["Sc", 0.6214, 0.4721, 0.8199], ["Sc", 0.3578, 0.8373, 0.9327], ["O", 0.8151, 0.1698, 0.6705], ["Sc", 0.4819, 0.325, 0.6949], ["O", 0.4889, 0.4945, 0.672], ["Sc", 0.3268, 0.8692, 0.8662], ["Sc", 0.0539, 0.1893, 0.8793], ["Zr", 0.8616, 0.317, 0.9307], ["Sc", 0.805, 0.9986, 0.7389], ["Sc", 0.8419, 0.8561, 0.9312]]}, "structure_after_r2scan": {"lattice_angstrom": [[9.567, 5.524, 0.0], [-9.567, 5.524, 0.0], [0.0, 0.0, 44.573]], "sites_fractional": [["Ga", 0.9962, 0.5, 0.6294], ["Ga", 0.1624, 0.8322, 0.6293], ["Ga", 0.9954, 0.9988, 0.6292], ["Ga", 0.1627, 0.332, 0.6282], ["Ga", 0.3292, 0.6669, 0.63], ["Ga", 0.3271, 0.1635, 0.6292], ["Ga", 0.4954, 0.4995, 0.6293], ["Ga", 0.6611, 0.8316, 0.6307], ["Ga", 0.4967, 0.0002, 0.631], ["Ga", 0.6623, 0.3306, 0.6292], ["Ga", 0.8277, 0.6658, 0.63], ["Ga", 0.8292, 0.1663, 0.6301], ["N", 0.1621, 0.6667, 0.6148], ["N", 0.3287, 0.9987, 0.6152], ["N", 0.162, 0.1644, 0.6148], ["N", 0.3301, 0.4991, 0.6149], ["N", 0.4972, 0.8338, 0.6153], ["N", 0.4951, 0.3318, 0.6158], ["N", 0.6624, 0.6654, 0.6156], ["N", 0.8287, 0.9982, 0.616], ["N", 0.6629, 0.1661, 0.6148], ["N", 0.8279, 0.4996, 0.6155], ["N", 0.9948, 0.8314, 0.6156], ["N", 0.9966, 0.3334, 0.6154], ["Ga", 0.1665, 0.6669, 0.5713], ["Ga", 0.3333, 0.9997, 0.5715], ["Ga", 0.1662, 0.1663, 0.5711], ["Ga", 0.3332, 0.5004, 0.5713], ["Ga", 0.4998, 0.8337, 0.5718], ["Ga", 0.4995, 0.3332, 0.5715], ["Ga", 0.6663, 0.6669, 0.5716], ["Ga", 0.8323, 0.9996, 0.5718], ["Ga", 0.6659, 0.1662, 0.5714], ["Ga", 0.8327, 0.5001, 0.5715], ["Ga", 0.9995, 0.8329, 0.5715], ["Ga", 0.9993, 0.3334, 0.5714], ["N", 0.0, 0.5, 0.5569], ["N", 0.1667, 0.8333, 0.5569], ["N", 0.0, 0.0, 0.5569], ["N", 0.1667, 0.3333, 0.5569], ["N", 0.3333, 0.6667, 0.5569], ["N", 0.3333, 0.1667, 0.5569], ["N", 0.5, 0.5, 0.5569], ["N", 0.6667, 0.8333, 0.5569], ["N", 0.5, 0.0, 0.5569], ["N", 0.6667, 0.3333, 0.5569], ["N", 0.8333, 0.6667, 0.5569], ["N", 0.8333, 0.1667, 0.5569], ["Ga", 0.0, 0.5, 0.5129], ["Ga", 0.1667, 0.8333, 0.5129], ["Ga", 0.0, 0.0, 0.5129], ["Ga", 0.1667, 0.3333, 0.5129], ["Ga", 0.3333, 0.6667, 0.5129], ["Ga", 0.3333, 0.1667, 0.5129], ["Ga", 0.5, 0.5, 0.5129], ["Ga", 0.6667, 0.8333, 0.5129], ["Ga", 0.5, 0.0, 0.5129], ["Ga", 0.6667, 0.3333, 0.5129], ["Ga", 0.8333, 0.6667, 0.5129], ["Ga", 0.8333, 0.1667, 0.5129], ["N", 0.1667, 0.6667, 0.4986], ["N", 0.3333, 1.0, 0.4986], ["N", 0.1667, 0.1667, 0.4986], ["N", 0.3333, 0.5, 0.4986], ["N", 0.5, 0.8333, 0.4986], ["N", 0.5, 0.3333, 0.4986], ["N", 0.6667, 0.6667, 0.4986], ["N", 0.8333, 1.0, 0.4986], ["N", 0.6667, 0.1667, 0.4986], ["N", 0.8333, 0.5, 0.4986], ["N", 0.0, 0.8333, 0.4986], ["N", 1.0, 0.3333, 0.4986], ["Ga", 0.1667, 0.6667, 0.4547], ["Ga", 0.3333, 1.0, 0.4547], ["Ga", 0.1667, 0.1667, 0.4547], ["Ga", 0.3333, 0.5, 0.4547], ["Ga", 0.5, 0.8333, 0.4547], ["Ga", 0.5, 0.3333, 0.4547], ["Ga", 0.6667, 0.6667, 0.4547], ["Ga", 0.8333, 1.0, 0.4547], ["Ga", 0.6667, 0.1667, 0.4547], ["Ga", 0.8333, 0.5, 0.4547], ["Ga", 0.0, 0.8333, 0.4547], ["Ga", 1.0, 0.3333, 0.4547], ["N", 0.0, 0.5, 0.4403], ["N", 0.1667, 0.8333, 0.4403], ["N", 0.0, 0.0, 0.4403], ["N", 0.1667, 0.3333, 0.4403], ["N", 0.3333, 0.6667, 0.4403], ["N", 0.3333, 0.1667, 0.4403], ["N", 0.5, 0.5, 0.4403], ["N", 0.6667, 0.8333, 0.4403], ["N", 0.5, 0.0, 0.4403], ["N", 0.6667, 0.3333, 0.4403], ["N", 0.8333, 0.6667, 0.4403], ["N", 0.8333, 0.1667, 0.4403], ["Ga", 0.0, 0.5, 0.3964], ["Ga", 0.1667, 0.8333, 0.3964], ["Ga", 0.0, 0.0, 0.3964], ["Ga", 0.1667, 0.3333, 0.3964], ["Ga", 0.3333, 0.6667, 0.3964], ["Ga", 0.3333, 0.1667, 0.3964], ["Ga", 0.5, 0.5, 0.3964], ["Ga", 0.6667, 0.8333, 0.3964], ["Ga", 0.5, 0.0, 0.3964], ["Ga", 0.6667, 0.3333, 0.3964], ["Ga", 0.8333, 0.6667, 0.3964], ["Ga", 0.8333, 0.1667, 0.3964], ["N", 0.1667, 0.6667, 0.382], ["N", 0.3333, 1.0, 0.382], ["N", 0.1667, 0.1667, 0.382], ["N", 0.3333, 0.5, 0.382], ["N", 0.5, 0.8333, 0.382], ["N", 0.5, 0.3333, 0.382], ["N", 0.6667, 0.6667, 0.382], ["N", 0.8333, 1.0, 0.382], ["N", 0.6667, 0.1667, 0.382], ["N", 0.8333, 0.5, 0.382], ["N", 0.0, 0.8333, 0.382], ["N", 1.0, 0.3333, 0.382], ["H", 0.3333, 1.0, 0.3592], ["H", 0.1667, 0.1667, 0.3592], ["H", 0.3333, 0.5, 0.3592], ["H", 0.5, 0.8333, 0.3592], ["H", 0.6667, 0.6667, 0.3592], ["H", 0.6667, 0.1667, 0.3592], ["H", 0.8333, 0.5, 0.3592], ["H", 0.0, 0.8333, 0.3592], ["H", 1.0, 0.3333, 0.3592], ["Ga", 0.0052, 0.4991, 0.9986], ["Ga", 0.1707, 0.8333, 0.0006], ["Ga", 0.0047, 0.0016, 0.0004], ["Ga", 0.1708, 0.3358, 0.9998], ["Ga", 0.3401, 0.6687, 0.0007], ["Ga", 0.3367, 0.1676, 0.0007], ["Ga", 0.5059, 0.5022, 0.9995], ["Ga", 0.6738, 0.8368, 0.0003], ["Ga", 0.5041, 0.0019, 0.0005], ["Ga", 0.6736, 0.335, 0.9987], ["Ga", 0.8366, 0.6666, 0.9981], ["Ga", 0.8394, 0.1692, 0.0003], ["N", 0.172, 0.6678, 0.0141], ["N", 0.3356, 0.0006, 0.0146], ["N", 0.1705, 0.1675, 0.0145], ["N", 0.3415, 0.5039, 0.0147], ["N", 0.5063, 0.8363, 0.0142], ["N", 0.5054, 0.3348, 0.0133], ["N", 0.6721, 0.6678, 0.0138], ["N", 0.839, 0.0021, 0.0144], ["N", 0.6703, 0.1684, 0.0142], ["N", 0.8379, 0.5016, 0.0134], ["N", 0.0026, 0.832, 0.0138], ["N", 0.0053, 0.3356, 0.015], ["Ga", 0.167, 0.6663, 0.058], ["Ga", 0.3335, 0.0, 0.0583], ["Ga", 0.167, 0.167, 0.0582], ["Ga", 0.3345, 0.5004, 0.0582], ["Ga", 0.5008, 0.8337, 0.0582], ["Ga", 0.5012, 0.3339, 0.0577], ["Ga", 0.6676, 0.6666, 0.0578], ["Ga", 0.8342, 0.0006, 0.0582], ["Ga", 0.6673, 0.1673, 0.058], ["Ga", 0.8341, 0.5004, 0.0574], ["Ga", 0.9998, 0.8326, 0.0579], ["Ga", 0.0009, 0.334, 0.0582], ["N", 0.0, 0.5, 0.0726], ["N", 0.1667, 0.8333, 0.0726], ["N", 0.0, 0.0, 0.0726], ["N", 0.1667, 0.3333, 0.0726], ["N", 0.3333, 0.6667, 0.0726], ["N", 0.3333, 0.1667, 0.0726], ["N", 0.5, 0.5, 0.0726], ["N", 0.6667, 0.8333, 0.0726], ["N", 0.5, 0.0, 0.0726], ["N", 0.6667, 0.3333, 0.0726], ["N", 0.8333, 0.6667, 0.0726], ["N", 0.8333, 0.1667, 0.0726], ["Ga", 0.0, 0.5, 0.1165], ["Ga", 0.1667, 0.8333, 0.1165], ["Ga", 0.0, 0.0, 0.1165], ["Ga", 0.1667, 0.3333, 0.1165], ["Ga", 0.3333, 0.6667, 0.1165], ["Ga", 0.3333, 0.1667, 0.1165], ["Ga", 0.5, 0.5, 0.1165], ["Ga", 0.6667, 0.8333, 0.1165], ["Ga", 0.5, 0.0, 0.1165], ["Ga", 0.6667, 0.3333, 0.1165], ["Ga", 0.8333, 0.6667, 0.1165], ["Ga", 0.8333, 0.1667, 0.1165], ["N", 0.1667, 0.6667, 0.1309], ["N", 0.3333, 1.0, 0.1309], ["N", 0.1667, 0.1667, 0.1309], ["N", 0.3333, 0.5, 0.1309], ["N", 0.5, 0.8333, 0.1309], ["N", 0.5, 0.3333, 0.1309], ["N", 0.6667, 0.6667, 0.1309], ["N", 0.8333, 1.0, 0.1309], ["N", 0.6667, 0.1667, 0.1309], ["N", 0.8333, 0.5, 0.1309], ["N", 0.0, 0.8333, 0.1309], ["N", 1.0, 0.3333, 0.1309], ["Ga", 0.1667, 0.6667, 0.1748], ["Ga", 0.3333, 1.0, 0.1748], ["Ga", 0.1667, 0.1667, 0.1748], ["Ga", 0.3333, 0.5, 0.1748], ["Ga", 0.5, 0.8333, 0.1748], ["Ga", 0.5, 0.3333, 0.1748], ["Ga", 0.6667, 0.6667, 0.1748], ["Ga", 0.8333, 1.0, 0.1748], ["Ga", 0.6667, 0.1667, 0.1748], ["Ga", 0.8333, 0.5, 0.1748], ["Ga", 0.0, 0.8333, 0.1748], ["Ga", 1.0, 0.3333, 0.1748], ["N", 0.0, 0.5, 0.1892], ["N", 0.1667, 0.8333, 0.1892], ["N", 0.0, 0.0, 0.1892], ["N", 0.1667, 0.3333, 0.1892], ["N", 0.3333, 0.6667, 0.1892], ["N", 0.3333, 0.1667, 0.1892], ["N", 0.5, 0.5, 0.1892], ["N", 0.6667, 0.8333, 0.1892], ["N", 0.5, 0.0, 0.1892], ["N", 0.6667, 0.3333, 0.1892], ["N", 0.8333, 0.6667, 0.1892], ["N", 0.8333, 0.1667, 0.1892], ["Ga", 0.0, 0.5, 0.2331], ["Ga", 0.1667, 0.8333, 0.2331], ["Ga", 0.0, 0.0, 0.2331], ["Ga", 0.1667, 0.3333, 0.2331], ["Ga", 0.3333, 0.6667, 0.2331], ["Ga", 0.3333, 0.1667, 0.2331], ["Ga", 0.5, 0.5, 0.2331], ["Ga", 0.6667, 0.8333, 0.2331], ["Ga", 0.5, 0.0, 0.2331], ["Ga", 0.6667, 0.3333, 0.2331], ["Ga", 0.8333, 0.6667, 0.2331], ["Ga", 0.8333, 0.1667, 0.2331], ["N", 0.1667, 0.6667, 0.2474], ["N", 0.3333, 1.0, 0.2474], ["N", 0.1667, 0.1667, 0.2474], ["N", 0.3333, 0.5, 0.2474], ["N", 0.5, 0.8333, 0.2474], ["N", 0.5, 0.3333, 0.2474], ["N", 0.6667, 0.6667, 0.2474], ["N", 0.8333, 1.0, 0.2474], ["N", 0.6667, 0.1667, 0.2474], ["N", 0.8333, 0.5, 0.2474], ["N", 0.0, 0.8333, 0.2474], ["N", 1.0, 0.3333, 0.2474], ["H", 0.3333, 1.0, 0.2703], ["H", 0.1667, 0.1667, 0.2703], ["H", 0.3333, 0.5, 0.2703], ["H", 0.5, 0.8333, 0.2703], ["H", 0.6667, 0.6667, 0.2703], ["H", 0.6667, 0.1667, 0.2703], ["H", 0.8333, 0.5, 0.2703], ["H", 0.0, 0.8333, 0.2703], ["H", 1.0, 0.3333, 0.2703], ["O", 0.8153, 0.8183, 0.7276], ["Zr", 0.6602, 0.382, 0.7574], ["O", 0.168, 0.5051, 0.7232], ["O", 0.9865, 0.5182, 0.6703], ["O", 0.8398, 0.6669, 0.9553], ["N", 0.5299, 0.0131, 0.8497], ["O", 0.6566, 0.3326, 0.6716], ["Sc", 0.5244, 0.1657, 0.9335], ["N", 0.8022, 0.3445, 0.7275], ["Sc", 0.8054, 0.7572, 0.7725], ["N", 0.1657, 0.1581, 0.7948], ["N", 0.0286, 0.3489, 0.9013], ["Sc", 0.9512, 0.0862, 0.8096], ["O", 0.6626, 0.5656, 0.7768], ["N", 0.0131, 0.503, 0.9562], ["N", 0.6331, 0.9965, 0.7265], ["O", 0.7825, 0.0818, 0.835], ["Sc", 0.5307, 0.6881, 0.9333], ["O", 0.4822, 0.1682, 0.7252], ["Sc", 0.4626, 0.1205, 0.8159], ["Zr", 0.0778, 0.5136, 0.8716], ["O", 0.5059, 0.321, 0.9091], ["Zr", 0.4625, 0.6381, 0.867], ["Sc", 0.1868, 0.5031, 0.935], ["O", 0.9925, 0.7923, 0.7871], ["Sc", 0.3257, 0.6411, 0.7523], ["Zr", 0.0103, 0.6594, 0.9301], ["O", 0.1511, 0.0004, 0.7227], ["Zr", 0.2462, 0.351, 0.82], ["O", 0.6794, 0.1625, 0.9077], ["N", 0.782, 0.4206, 0.7941], ["Sc", 0.9814, 0.349, 0.7421], ["O", 0.4867, 0.0005, 0.9594], ["O", 0.0137, 0.9868, 0.9589], ["O", 0.4708, 0.6509, 0.7217], ["O", 0.0429, 0.2608, 0.8361], ["O", 0.3122, 0.3037, 0.721], ["O", 0.4397, 0.805, 0.7828], ["O", 0.1549, 0.8356, 0.6719], ["O", 0.6864, 0.8307, 0.9589], ["Zr", 0.6654, 0.0016, 0.883], ["Sc", 0.4902, 0.8324, 0.6946], ["Sc", 0.3246, 0.9953, 0.6957], ["O", 0.8573, 0.9971, 0.894], ["Zr", 0.3417, 0.3432, 0.9334], ["O", 0.8474, 0.1827, 0.9599], ["Zr", 0.8172, 0.2692, 0.8133], ["N", 0.6802, 0.6824, 0.9033], ["Sc", 0.8297, 0.5002, 0.6962], ["O", 0.239, 0.5168, 0.8498], ["O", 0.5229, 0.5057, 0.9565], ["O", 0.1701, 0.3214, 0.6699], ["O", 0.2898, 0.0192, 0.8458], ["O", 0.8195, 0.672, 0.6728], ["Sc", 0.2558, 0.6504, 0.8124], ["Sc", 0.648, 0.6645, 0.6993], ["O", 0.4115, 0.7601, 0.8406], ["O", 0.3197, 0.1607, 0.6716], ["Sc", 0.378, 0.1956, 0.8738], ["Sc", 0.8207, 0.7985, 0.864], ["O", 0.9768, 0.9595, 0.8388], ["Sc", 0.6821, 0.5092, 0.9252], ["O", 0.1395, 0.7082, 0.8398], ["Zr", 0.6754, 0.1629, 0.6975], ["O", 0.9265, 0.4393, 0.8404], ["N", 0.4976, 0.8249, 0.9014], ["O", 0.0073, 0.8427, 0.9086], ["O", 0.128, 0.6392, 0.7781], ["Sc", 0.1441, 0.8034, 0.7558], ["O", 0.6802, 0.3336, 0.9561], ["Zr", 0.5905, 0.9159, 0.8176], ["O", 0.8538, 0.5001, 0.9073], ["Zr", 0.1307, 0.1644, 0.6987], ["O", 0.8022, 0.6407, 0.836], ["N", 0.4919, 0.0053, 0.6731], ["O", 0.531, 0.2865, 0.8431], ["Zr", 0.1681, 0.9977, 0.9321], ["N", 0.2983, 0.989, 0.7805], ["O", 0.9846, 0.1733, 0.7253], ["Sc", 0.9844, 0.8335, 0.6971], ["O", 0.4824, 0.2849, 0.7834], ["O", 0.6511, 0.4887, 0.7186], ["O", 0.1967, 0.1639, 0.9082], ["O", 0.1753, 0.8346, 0.9574], ["O", 0.3656, 0.5166, 0.9076], ["Sc", 0.9479, 0.6078, 0.814], ["O", 0.257, 0.2644, 0.8588], ["Sc", 0.156, 0.6606, 0.6946], ["Sc", 0.2995, 0.1616, 0.7602], ["O", 0.0058, 0.9992, 0.6712], ["O", 0.2745, 0.5027, 0.7878], ["O", 0.6546, 0.8124, 0.8493], ["O", 0.9215, 0.2394, 0.781], ["O", 0.3455, 0.0057, 0.9068], ["Sc", 0.4713, 0.9774, 0.7561], ["N", 0.2077, 0.3572, 0.9591], ["O", 0.4702, 0.5114, 0.8352], ["O", 0.7839, 0.9259, 0.7828], ["O", 0.342, 0.1666, 0.9579], ["N", 0.3142, 0.8237, 0.726], ["Sc", 0.3149, 0.4962, 0.6934], ["O", 0.6124, 0.0997, 0.7918], ["O", 0.9964, 0.6811, 0.7207], ["N", 0.3171, 0.6588, 0.6717], ["O", 0.3544, 0.6796, 0.9581], ["O", 0.6419, 0.8073, 0.6721], ["N", 0.1787, 0.6753, 0.9043], ["Sc", 0.1407, 0.968, 0.8141], ["Sc", 0.6202, 0.4708, 0.8198], ["Sc", 0.3569, 0.8373, 0.9326], ["O", 0.8166, 0.1702, 0.6706], ["Sc", 0.4825, 0.3244, 0.6953], ["O", 0.4892, 0.4937, 0.6722], ["Sc", 0.3278, 0.869, 0.8661], ["Sc", 0.0526, 0.187, 0.879], ["Zr", 0.8607, 0.3163, 0.9306], ["Sc", 0.8055, 0.999, 0.7394], ["Sc", 0.842, 0.8582, 0.9309]]}, "definitions": "The barrier for holes is the channel's valence edge less the insulator's, and that for electrons is the insulator's conduction edge less the channel's. By our own rule, the glass's valence edge passes over one filled level for every 20 anions, which in oxides usually puts it 0.2 to 0.7 eV under the highest, and with nitrogen can put it further. Its conduction edge passes over up to as many empty levels that are spread over fewer than ten atoms.", "run_times": ["r²SCAN and HSE06 on the channel's crystal (4 atoms): 11 s on 16 vCPUs (Intel Xeon).", "melt, quench and vibrations of the glass with PET-MAD, 6 runs (100 atoms): 1,825 to 1,915 s each on 4 vCPUs (AMD EPYC).", "r²SCAN relaxation of the glass in the DFT code, 6 runs (100 atoms): 185 to 1,062 s each on 16 vCPUs (AMD EPYC, Intel Xeon).", "levels of the glass in the DFT code, once with HSE06 and twice with dielectric-dependent PBE0, 6 runs (100 atoms): 205 to 370 s each on 16 vCPUs (AMD EPYC, Intel Xeon).", "melt and quench of the insulator on the channel with PET-MAD, 10 runs (286 atoms): 1,325 to 2,930 s each on 16 vCPUs (AMD EPYC).", "r²SCAN relaxation of the stack in the DFT code, 10 runs (376 atoms): 359 to 1,018 s each on 16 vCPUs (AMD EPYC, Intel Xeon)."]}